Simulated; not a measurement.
{"formula": "Ag2CoPdF6", "space_group": "P-1", "property": "relaxed structure and formation energy", "method": {"name": "r²SCAN+U (U = 2.3 eV on Co)", "program": "dft", "known_error": "On oxides and halides with a U in our tests, it missed measured formation enthalpies by 0.03 eV per atom and volumes by 1% on average. Its competing phases and elements may have used any of our builds. Put on one zero, their energies agreed within 0.13 meV per atom in nine of ten, but about one magnetic run in fifty ended in another state."}, "notes": ["A learned potential took the relaxation's first steps, and DFT finished it. No distortion of lower symmetry was looked for, except any that an order of spins or orbitals brings, so the crystal may be unstable against one.", "The hull is built from a list of measured and predicted phases of these elements, in the same method. Most of those were relaxed by a learned potential and then loosely by DFT, which in a few left the potential's cell as it was.", "The energies of the metals with a U, and of O₂, F₂ and Cl₂, each have a shift that is fitted to measured formation enthalpies.", "In our tests on fluorides of Cr and Co, the method favoured the metal's higher valence by about 0.2 eV per metal atom, which bears on the energy above the hull.", "A label such as F1 counts that element's sites, in the structure's order.", "The formation energy is relative to fcc Ag, Co's fitted energy, fcc Pd (ferromagnetic in r²SCAN, unlike the real metal; the moments lower that metal by about 10 meV per Pd atom) and F₂'s fitted energy.", "Our list of phases has no other structure of this formula, so none was compared.", "Its gap is called direct or indirect in the zone of the magnetic cell, which is twice as large as the crystal's primitive cell and folds its bands.", "In our tests on five chlorides and bromides, the gap in r²SCAN with a U was up to 1.5 eV too narrow. We have tested no fluoride, whose gap may be several eV too narrow.", "r²SCAN+U can choose the wrong magnetic order, or give one to a crystal that really has none."], "caution": "Some of these results are doubtful; see the notes after them.", "structure": {"cell": {"a": 4.713, "b": 5.476, "c": 5.884, "alpha": 64.19, "beta": 76.5, "gamma": 88.91}, "sites": [["Ag", "2i", 0.2644, 0.7221, 0.5363], ["Co", "1a", 0, 0, 0], ["Pd", "1e", 0.5, 0.5, 0], ["F", "2i", 0.1347, 0.6079, 0.1623], ["F", "2i", 0.2366, 0.1265, 0.6356], ["F", "2i", 0.3029, 0.1384, 0.1171]], "relaxed_in": "r²SCAN+U (U = 2.3 eV on Co)", "before_relaxation": {"source": "a calculated one from the Alexandria database", "space_group": "P-1", "cell": {"a": 4.941, "b": 5.531, "c": 5.995, "alpha": 63.78, "beta": 74.47, "gamma": 89.08}, "sites": [["Ag", "2i", 0.2659, 0.7186, 0.5434], ["Co", "1a", 0, 0, 0], ["Pd", "1e", 0.5, 0.5, 0], ["F", "2i", 0.1413, 0.6113, 0.166], ["F", "2i", 0.2519, 0.1223, 0.6418], ["F", "2i", 0.2861, 0.1416, 0.1168]]}}, "values": {"formation_energy_eV_per_atom": -1.598, "energy_above_hull_meV_per_atom": 21, "band_gap_eV": 1.45, "gap_is_direct": false, "least_direct_gap_eV": 1.5, "density_g_per_cm3": 6.21, "volume_Å3_per_atom": 13.23, "magnetic_order": "antiferromagnetic", "kind_of_order_is_decided_in_this_method": false, "net_moment_μB_per_formula_unit": 0.0, "dimensions_of_bonding": 3, "is_polar": false, "nearest_neighbours_Å": {"Pd–F": 1.96, "Co–F": 1.99, "Ag–F": 2.34}, "neighbours": {"Ag": "6 F at 2.34 to 2.76 Å and 1 Pd at 2.94 Å [1 more F at 3.05 Å]", "Co": "6 F (2 at 1.99, 2 at 2.01 and 2 at 2.09 Å) [CoF₆ octahedron, angles 81 to 99°]", "Pd": "4 F (2 at 1.96 and 2 at 1.98 Å) and 2 Ag at 2.94 Å [PdF₄ square]", "F1": "1 Pd at 1.98 Å, 1 Co at 2.09 Å (Pd–F–Co 123°) and 2 Ag at 2.39 and 2.73 Å", "F2": "1 Co at 1.99 Å and 3 Ag (1 at 2.34, 1 at 2.52 and 1 at 2.76 Å)", "F3": "1 Pd at 1.96 Å, 1 Co at 2.01 Å (Pd–F–Co 133°) and 1 Ag at 2.49 Å"}, "shortest_distances_of_other_pairs_Å": {"Ag–Ag": 3.36, "Ag–Co": 3.38, "Co–Pd": 3.58}, "lowest_mixture_of_other_formulas": [{"formula": "Ag2PdF4", "space_group": "P2_1/c", "share_of_atoms": 0.7, "formation_energy_eV_per_atom": -1.3, "structure_is_by_analogy": true}, {"formula": "CoF2", "space_group": "P4_2/mnm", "share_of_atoms": 0.3, "formation_energy_eV_per_atom": -2.363, "structure_is_from": "the Materials Project"}], "energy_above_that_mixture_meV_per_atom": 21}, "notes_on_the_results": {"notes": ["Through its 6 F, Ag shares a face with 1 Co, edges with 3 Ag, and corners with 2 Ag (Ag–F–Ag 135°), 3 Co and 3 Pd. Through its 6 F, Co shares faces with 2 Ag, and corners with 6 Ag and 4 Pd. Through its 4 F, Pd shares corners with 6 Ag and 4 Co.", "The magnetic order is undecided, since the lowest states are too close to rank with confidence.", "Occupations of the d shells' natural orbitals, out of 1 for each spin, with U = 2.3 eV on Co: Co, majority 1.00 × 3, 0.99 × 2 and minority 0.99 × 2, 0.11, 0.08, 0.03.", "The electrons with a U may settle in several states, and this is the lowest that a search found in this cell."]}, "run_times": {"relaxation_and_ground_state": ["The learned potential PET-OMat, first guess at the structure, which DFT may not use (10 atoms): 17 s on 4 vCPUs (AMD EPYC).", "r²SCAN+U single point, 12 runs: from 12 s (10 atoms, 80 k-points, light settings) to 31 s (10 atoms, 80 k-points, spin-polarised) on 4 vCPUs (AMD EPYC), summing to 4.8 min.", "r²SCAN+U single point, 10 runs (spin-polarised): from 11 s (20 atoms, 48 k-points, light settings) to 55 s (20 atoms, 162 k-points) on 16 vCPUs (AMD EPYC), summing to 3.5 min.", "r²SCAN+U search for the lowest filling of the orbitals, 2 runs (spin-polarised, light settings): 24 s (20 atoms, 12 k-points) and 57 s (10 atoms, 3×3×3 k-mesh) on 4 vCPUs (AMD EPYC).", "r²SCAN+U relaxation (10 atoms, 80 k-points, spin-polarised, 7 steps): 23 s on 16 vCPUs (AMD EPYC).", "r²SCAN+U single point with band energies, 3 runs (20 atoms, 162 k-points, spin-polarised): from 33 s (bands at 15 k-points) to 71 s (bands at 155 k-points) on 16 vCPUs (AMD EPYC), summing to 2.3 min.", "Together these used 2.1 vCPU-hours."]}}